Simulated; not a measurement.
{"formula": "BeTe", "space_group": "F-43m", "property": "the elastic constants, and the bulk, shear and Young's moduli", "method": {"name": "small strains, starting from the crystal as relaxed in AM05", "program": "VASP 6.6.1", "run_in": "AM05", "as_run": ["VASP strained the relaxed crystal, in AM05."], "in_general": "The cell is strained slightly along each independent direction, its atoms are relaxed, and the elastic constants are read from the stresses, in the ground state's own method and magnetic order. The moduli are Hill's means for a dense polycrystal at 0 K. They say how a perfect crystal gives at first, and nothing of when it yields or breaks. Our DFT code, VASP or ABINIT gives the forces and stresses, and our own scripts fit the constants to them. Outside our DFT code they also relax the atoms, and they correct VASP's stress for its cutoff."}, "notes": ["VASP strained the relaxed crystal, in AM05."], "structure": {"cell": {"a": 5.623}, "sites": [["Be", "4a", 0, 0, 0], ["Te", "4c", 0.25, 0.25, 0.25]], "relaxed_in": "AM05", "starting_structure": "a calculated one from the Materials Project"}, "values": {"bulk_modulus_in_GPa": 58, "shear_modulus_in_GPa": 41, "Young's_modulus_in_GPa": 99}, "notes_on_the_results": {"notes": ["Elastic constants in GPa (atoms relaxed under strains of about 1%): C₁₁ = 98.4, C₁₂ = 38.0, C₄₄ = 50.1.", "A polycrystal, by Hill's mean: bulk modulus 58.1 GPa, shear modulus 40.9 GPa, Young's modulus 99.3 GPa, Poisson's ratio 0.22."]}, "run_times": {"this_calculation": ["The learned potential PET-OMat, finite-difference Hessian to precondition DFT's relaxation, 2 runs (2 atoms): 8 to 10 s each on 4 vCPUs (AMD EPYC).", "VASP, AM05 relaxation in a fixed cell for the elastic constants, 2 runs (2 atoms, 432 k-points, 2 steps): 17 s each on 16 vCPUs.", "Together these used 10 vCPU-minutes."]}}